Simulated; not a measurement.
{"formula": "BaCuMgSe3", "space_group": "Cmcm", "property": "Bader charges", "method": {"name": "r²SCAN, with Bader's analysis of the density", "program": "our DFT code", "known_error": "In our tests on over 100 crystals, our DFT code's and VASP's mean charges of an element differed by 0.01 e in the median, and by about 0.3 e at most, in perchlorates, where our DFT code's match a calculation with all the electrons."}, "notes": ["Sites are numbered by element in the order of the structure's list, and are given only where an element's atoms differ by 0.05 e or more.", "A Bader charge is not an oxidation state: in a salt it's usually smaller, and in an alloy it also counts how the atoms share the space.", "Our own script averages the atoms' charges, and gives any maximum of the density on a bond between two like atoms of a non-metal or metalloid to those atoms.", "Electrons between the atoms, as in an electride, count as an atom's unless the density has a maximum there."], "values": {"mean_charges_e": {"Ba": 1.45, "Cu": 0.42, "Mg": 1.69, "Se": -1.19}, "charges_of_unlike_sites_e": {"Se1": -1.13, "Se2": -1.22}, "mean_basin_volumes_Å3": {"Ba": 26.4, "Cu": 13.5, "Mg": 6.2, "Se": 33.2}}, "structure": {"cell": {"a": 4.118, "b": 13.56, "c": 10.428}, "sites": [["Ba", "4c", 0, 0.2506, 0.25], ["Cu", "4c", 0, 0.5359, 0.25], ["Mg", "4a", 0, 0, 0], ["Se", "4c", 0, 0.9433, 0.25], ["Se", "8f", 0, 0.3681, 0.5549]], "relaxed_in": "r²SCAN", "starting_structure": "a calculated one from the Alexandria database"}, "ground_state": {"method": "r²SCAN", "program": "our DFT code", "energy_above_hull_meV_per_atom": 71, "magnetic_order": "none"}, "run_times": {"this_property": ["Our DFT code, r²SCAN single point with Bader charges (12 atoms, 288 k-points): 59 s on 4 vCPUs (AMD EPYC)."]}}